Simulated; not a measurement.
{"formula": "ScRhAs", "space_group": "P-62m", "property": "surface energy and work function", "of": {"face": "(1 1 -2 1)", "terminations": ["2 As, with 2 Sc at 0.20 Å beneath it as cut", "RhAs, with Sc at 0.41 Å beneath it as cut"]}, "method": {"name": "r²SCAN on a slab", "program": "dft", "known_error": "In our r²SCAN tests, work functions were 0.2 eV too low on average and up to 0.7 (37 faces of 16 crystals), and five elements' mean surface energies within 21% of measurement; compounds' are untested."}, "notes": ["The surface stress is rough: in our test on one face of a metal, it went from 0.8 to 1.9 N/m with the mesh and the thickness.", "The cut breaks 15.4 Sc–Rh (2.94 to 3.10 Å), 12.0 Sc–As (2.77 to 2.78 Å), 8.6 Rh–As (2.53 to 2.54 Å), 6.9 Sc–Sc (3.42 Å) and 3.4 Rh–Rh (2.83 Å) bonds per nm², for the two new faces together.", "The slab's two sides differ, so its energy and stress are their means, and any pair of numbers is in the order of the terminations.", "The slab is bare and stoichiometric. A learned potential (PET-OMat) chose its cut and starting positions, from which r²SCAN relaxed it, with its middle held. A reconstruction may have been missed, and no other thickness was tried."], "structure": {"cell": {"a": 6.595, "c": 3.902}, "sites": [["Sc", "3f", 0.4194, 0, 0], ["Rh", "3g", 0.7524, 0, 0.5], ["As", "1a", 0, 0, 0], ["As", "2d", "1/3", "2/3", 0.5]], "relaxed_in": "r²SCAN", "starting_structure": "a calculated one from the Open Quantum Materials Database", "slab": {"atoms": 45, "thickness_A": 12.6, "surface_cell": {"a": 7.66, "b": 7.66, "gamma": 96.4}}}, "values": {"mean_surface_energy_J_per_m2": 1.19, "work_function_eV": [3.95, 4.05], "mean_tensile_surface_stress_averaged_over_directions_N_per_m": 1.4, "outer_atoms_move_out_from_slab_middle_A": [{"As": 0.04}, {"As": 0.12, "Rh": -0.46}]}, "ground_state": {"method": "r²SCAN", "program": "dft", "energy_above_hull_meV_per_atom": 0, "magnetic_order": "none"}, "run_times": {"this_property": ["The learned potential PET-OMat, first guess at the structure, which DFT may not use (9 atoms): 11 s on 4 vCPUs (Intel Xeon).", "The learned potential PET-OMat, screening and relaxations of candidate slabs, 3 runs (at most 112 atoms): from 20 s (1 face) to 4.8 min (11 faces) on 16 vCPUs (AMD EPYC), summing to 6.3 min.", "r²SCAN relaxation in a fixed cell, 5 runs (cell with vacuum): from 21 s (27 atoms, 36 k-points, 5 steps) to 2.6 min (45 atoms, 25 k-points, 6 steps) on 16 vCPUs, summing to 6.3 min.", "r²SCAN single point, 6 runs: from 15 s (27 atoms, 81 k-points, cell with vacuum) to 2.6 min (27 atoms, 126 k-points, cell with vacuum) on 16 vCPUs, summing to 6.9 min.", "r²SCAN single point, 3 runs (9 atoms): from 48 s (1,377 k-points) to 3.1 min (1,664 k-points) on 4 vCPUs (Intel Xeon), summing to 6.7 min.", "Together these used 5.7 vCPU-hours.", "These runs were for 5 cuts of its faces together."]}}